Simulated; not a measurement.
{"formula": "TaWSeS3", "space_group": "Pm", "property": "relaxed structure and formation energy", "method": {"name": "r²SCAN+rVV10", "program": "dft", "known_error": "On layered crystals in our tests, it missed measured formation enthalpies by 0.08 eV per atom and volumes by 1.9% on average. Its competing phases and elements may have used one too. Put on one zero, their energies agreed within 0.13 meV per atom in nine of ten, but about one magnetic run in fifty ended in another state."}, "notes": ["A learned potential took the relaxation's first steps, and DFT finished it. No distortion of lower symmetry was looked for, except any that an order of spins or orbitals brings, so the crystal may be unstable against one.", "The values with spin–orbit coupling rest on a further run, with no atom moved. All the others leave it out.", "The hull is built from a list of measured and predicted phases of these elements, in the same method. Most of those were relaxed by a learned potential and then loosely by DFT, which in a few left the potential's cell as it was.", "In our tests the cohesive energies of 22 transition metals missed by 0.4 eV per atom on average, and a compound carries its elements' errors in proportion.", "The states at the Fermi level are averaged over about 0.1 eV.", "A label such as S1 counts that element's sites, in the structure's order.", "The formation energy is relative to bcc Ta, bcc W, trigonal Se and orthorhombic S₈.", "Our list of phases has no other structure of this formula, so none was compared."], "structure": {"cell": {"a": 5.702, "b": 3.287, "c": 6.499, "beta": 107.03}, "sites": [["Ta", "1a", 0, 0, 0], ["W", "1b", 0.4841, 0.5, 0.001], ["Se", "1a", 0.7445, 0, 0.2709], ["S", "1a", 0.5744, 0, 0.761], ["S", "1b", 0.0773, 0.5, 0.7488], ["S", "1b", 0.2444, 0.5, 0.2508]], "relaxed_in": "r²SCAN+rVV10", "before_relaxation": {"source": "a calculated one, made by putting other elements into a structure from the Materials Project or the Crystallography Open Database and relaxing it with the learned potential PET-OMat", "space_group": "Pm", "cell": {"a": 5.723, "b": 3.302, "c": 7.154, "beta": 105.44}, "sites": [["Ta", "1a", 0, 0, 0], ["W", "1b", 0.4898, 0.5, 0.0017], ["Se", "1a", 0.7419, 0, 0.2488], ["S", "1a", 0.5862, 0, 0.7836], ["S", "1b", 0.0903, 0.5, 0.7729], ["S", "1b", 0.2396, 0.5, 0.2265]]}}, "values": {"formation_energy_eV_per_atom": -0.984, "energy_above_hull_meV_per_atom": 13, "cohesive_energy_eV_per_atom": 5.76, "band_gap_eV": 0.0, "states_at_fermi_level_per_eV_per_atom": 0.34, "unenhanced_sommerfeld_coefficient_mJ_per_K2_per_mol_of_atoms": 0.81, "density_g_per_cm3": 7.7, "volume_Å3_per_atom": 19.41, "magnetic_order": "none", "formation_energy_with_spin_orbit_eV_per_atom": -0.974, "band_gap_with_spin_orbit_eV": 0.0, "states_at_fermi_level_with_spin_orbit_per_eV_per_atom": 0.35, "dimensions_of_bonding": 2, "is_polar": true, "nearest_neighbours_Å": {"W–S": 2.41, "Ta–S": 2.44, "W–Se": 2.54}, "neighbours": {"Ta": "5 S (2 at 2.44, 2 at 2.45 and 1 at 2.47 Å), 1 Se at 2.59 Å, 4 W (2 at 3.21 and 2 at 3.37 Å) and 2 Ta at 3.29 Å [TaS₅Se trigonal prism]", "W": "4 S (1 at 2.41 and 3 at 2.42 Å), 2 Se at 2.54 Å, 4 Ta (2 at 3.21 and 2 at 3.37 Å) and 2 W at 3.29 Å [WS₄Se₂ trigonal prism]", "Se": "2 W at 2.54 Å and 1 Ta at 2.59 Å", "S1": "2 W at 2.42 Å and 1 Ta at 2.47 Å", "S2": "1 W at 2.42 Å and 2 Ta at 2.45 Å", "S3": "1 W at 2.41 Å and 2 Ta at 2.44 Å"}, "lowest_mixture_of_other_formulas": [{"formula": "WS2", "space_group": "P6_3/mmc", "share_of_atoms": 0.5, "formation_energy_eV_per_atom": -0.916, "structure_is_from": "the Materials Project"}, {"formula": "Ta27S50", "space_group": "P1", "share_of_atoms": 0.257, "formation_energy_eV_per_atom": -1.245, "structure_is_from": "the Materials Project"}, {"formula": "TaSe2", "space_group": "P6_3/mmc", "share_of_atoms": 0.19, "formation_energy_eV_per_atom": -0.938, "structure_is_from": "the Materials Project"}, {"formula": "TaSe3", "space_group": "P2_1/m", "share_of_atoms": 0.053, "formation_energy_eV_per_atom": -0.762, "structure_is_from": "the Materials Project"}], "energy_above_that_mixture_meV_per_atom": 13}, "notes_on_the_results": {"notes": ["Through its 1 Se and 5 S, Ta shares edges with 2 Ta and 4 W. Through its 2 Se and 4 S, W shares edges with 4 Ta and 2 W.", "The strongest bonds, judged by their lengths, form layers, and the shortest contact between those is Se–S at 3.54 Å.", "No lower state came from starting with parallel or opposed spins."]}, "run_times": {"relaxation_and_ground_state": ["r²SCAN+rVV10 single point, 9 runs (6 atoms): from 11 s (270 k-points, light settings) to 28 s (270 k-points, spin-polarised, light settings) on 4 vCPUs, summing to 2.8 min.", "r²SCAN+rVV10 single point, 4 runs (12 atoms, spin-polarised, light settings): from 14 s (147 k-points) to 21 s (144 k-points) on 16 vCPUs (AMD EPYC), summing to 65 s.", "r²SCAN+rVV10 relaxation, 4 runs (6 atoms): from 9 s (320 k-points, 6 steps) to 36 s (288 k-points, spin-polarised, 8 steps) on 16 vCPUs (AMD EPYC), summing to 97 s.", "r²SCAN+rVV10 single point with band energies (6 atoms, 360 k-points, bands at 516 k-points): 17 s on 16 vCPUs (AMD EPYC).", "r²SCAN+rVV10 single point with density of states (6 atoms, 180 k-points, 1,440-point k-mesh for the density of states): 9 s on 16 vCPUs (AMD EPYC).", "r²SCAN+rVV10+SOC single point with density of states (6 atoms, 180 k-points, 1,440-point k-mesh for the density of states): 26 s on 16 vCPUs (AMD EPYC).", "Together these used 68 vCPU-minutes."]}}